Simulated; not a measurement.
{"material": "amorphous SiO₂/largely crystalline HfO₂ with an oxide layer of 75% Sm and 25% Rb", "family": "dipole layers between amorphous silica and largely crystalline hafnia", "design": {"dopant": "Rb", "codopant": "Sm", "share": 75}, "added_cations_1e14_per_cm2": {"Rb": 1.81, "Sm": 5.44}, "method": "Learned potentials made this structure. NEP89 quenched the two films, and PET-MAD relaxed them, and then, with every mass set to 25 u, melted the middle of the stack at 5000 K, held it at 3200 K for 4.5 ps, cooled it to 1400 K in 9 ps and then to 100 K, and relaxed it. r²SCAN in our DFT code at 500 eV (PAW, Γ point, dipole correction) then relaxed it for up to 12 steps, towards 0.12 eV/Å. Atoms tagged 0 stayed where the potentials put them, and those tagged 2 moved as one body. The undoped stacks' and crystalline oxides' values were calculated beforehand in our DFT code, with the same PAW files. A threshold shift is the vacuum step of a blank, which is the same stack with a layer of HfO₂, less this stack's. The learned potential is poor for open 4f shells, so it melted Y in place of Sm, and only the DFT relaxation tells the two apart. There Sm is trivalent, with its 4f electrons held in the core, so their levels are left out of the gap.", "check_against_measurements": "This method missed its check: for six elements, differences between mean shifts were 0.32 V off, where 0.25 was allowed and predicting no change gives 0.44. That supports a large change's direction, and not its size. The other quantities are unchecked. No measured shift was compared for Rb. No measured shift was compared for Sm.", "limits": "There is no silicon channel, gate metal or fixed charge, and the layer was put at the interface by hand. The potentials have no explicit long-range electrostatics. PET-MAD's energies favour large dipoles more than r²SCAN's do, so it probably exaggerates differences between layers. The slab's free faces can set its gap. The melt's height is fixed by an assumed volume for each oxide, which the added thickness mostly repeats.", "note": "This is one small glass. Its step scatters from glass to glass by 0.6 to 1.2 V, depending on the layer, so only the mean of many is a prediction. A state's shares are as our DFT code divides it among the atoms, and another division would give other shares.", "caution": "Some of these results are doubtful; see the notes after them.", "zero_of_the_shifts": "The blank only adds HfO₂ to HfO₂, which should shift nothing, yet its vacuum step lies 0.26 ± 0.05 V from that of the stack with no layer, for an unknown cause. So the zero of these shifts is unsure by about that much, and those from the blank were mostly more negative than the measured ones.", "threshold_shift_of_all_cells_V": {"mean": -0.799, "standard_error": 0.088, "cells": 126, "mean_from_the_stack_with_no_layer": -0.53}, "r2SCAN": {"vacuum_step_hafnia_less_silica_eV": 1.456, "slab_gap_eV": 2.738, "highest_filled_state_shares": {"Si": 0.0, "O": 0.95, "Hf": 0.04, "Sm": 0.0, "Rb": 0.0}, "lowest_empty_state_shares": {"Si": 0.28, "O": 0.7, "Hf": 0.0, "Sm": 0.0, "Rb": 0.02}, "threshold_shift_V": -3.369, "largest_force_left_eV_per_angstrom": 0.075, "dopants": {"Rb": {"effective_coordination_number": 5.77, "oxygen_bond_angstrom": 2.998, "share_of_its_oxygens_on_Si": 0.77, "share_of_its_oxygens_on_Hf": 0.23}, "Sm": {"effective_coordination_number": 5.48, "oxygen_bond_angstrom": 2.33, "share_of_its_oxygens_on_Si": 0.35, "share_of_its_oxygens_on_Hf": 0.61}}, "Si_O_Si_bridges": 44, "oxygens_on_one_Si": 8, "O_O_bonds": 0}, "structure_from_the_learned_potentials": {"cell_angstrom": [10.5, 10.5, 29.0], "elements": "Si Si O O O O Si Si O Si Si Si O O Si O O O O O Si Si Si O Si Si O O Si Si O Si O O O O O Si Si O O O O O O O O O O O Si O Si O O O Si O O O Si O O O O O O O O Si Si O O O O O O O O Hf Hf O Hf Hf O O Hf O O Hf Hf O O O Hf O O O O O O O Hf O O Hf Hf Hf Hf O O Hf Hf O O O Hf Hf O O O O O O Hf O O Hf Hf O O O O Hf O O Hf O O O Hf O Hf O O Sm Rb O O O O O O Rb Sm O Sm Sm Sm O O Sm", "tags": "010100010111011111010101011000001110111100011011101101011010000110011010122222112222222112211212121211111112222112212221112122121212211111221111111111111111111111", "positions_angstrom": [[0.085, 1.847, 6.091], [1.021, 8.045, 9.04], [5.733, 1.923, 8.753], [1.453, 5.097, 10.41], [9.48, 2.924, 5.46], [9.494, 8.159, 6.031], [8.336, 3.964, 6.086], [1.365, 8.787, 12.034], [6.788, 7.422, 5.801], [2.815, 4.222, 10.842], [6.829, 1.076, 9.583], [3.929, 9.754, 13.707], [6.843, 3.628, 5.512], [3.907, 5.248, 11.315], [6.028, 8.675, 10.047], [2.947, 0.712, 18.308], [4.126, 6.252, 16.679], [0.035, 9.65, 12.413], [8.656, 5.58, 5.982], [2.396, 6.735, 14.529], [0.212, 9.227, 6.382], [10.433, 5.29, 9.93], [4.4, 2.756, 8.358], [10.101, 3.73, 9.552], [8.275, 7.118, 6.463], [8.428, 7.178, 9.738], [1.074, 7.241, 12.44], [4.267, 8.167, 5.019], [3.259, 9.254, 5.77], [3.869, 7.798, 8.138], [1.657, 8.867, 5.658], [5.261, 3.991, 5.773], [6.417, 1.266, 11.148], [8.954, 5.773, 10.478], [3.367, 4.23, 14.097], [4.216, 2.88, 5.148], [5.683, 9.222, 11.518], [6.385, 0.017, 12.195], [0.995, 6.388, 13.86], [3.438, 3.265, 9.598], [1.594, 2.156, 5.542], [10.28, 0.24, 5.895], [2.362, 7.375, 8.566], [4.636, 8.172, 9.467], [2.752, 9.461, 12.542], [8.092, 7.309, 8.083], [8.361, 1.621, 9.289], [1.389, 8.817, 10.404], [0.395, 1.497, 17.446], [3.715, 9.208, 7.34], [8.947, 7.797, 14.917], [6.885, 7.331, 10.225], [5.203, 6.975, 5.698], [8.696, 7.872, 13.253], [8.313, 3.641, 7.667], [7.953, 10.206, 12.435], [9.035, 9.015, 12.179], [0.012, 2.103, 7.692], [9.074, 8.453, 10.612], [4.516, 6.73, 7.138], [3.172, 1.799, 5.819], [5.078, 5.465, 5.073], [3.427, 1.845, 7.43], [0.824, 4.799, 13.551], [0.003, 6.75, 9.046], [3.462, 0.288, 5.262], [4.916, 3.97, 7.385], [3.764, 2.296, 16.565], [6.715, 9.961, 9.257], [9.313, 2.744, 8.56], [1.983, 3.559, 13.634], [0.502, 9.185, 8.0], [4.608, 9.322, 16.601], [4.411, 4.304, 22.168], [1.934, 2.548, 23.926], [4.743, 6.053, 23.979], [9.993, 2.546, 23.98], [1.934, 6.051, 23.926], [0.585, 7.416, 17.922], [9.597, 6.057, 18.656], [3.3, 9.55, 22.453], [7.183, 9.552, 23.924], [5.888, 7.799, 23.554], [0.637, 4.296, 23.555], [4.411, 0.801, 22.169], [1.883, 7.801, 21.967], [0.636, 7.797, 23.554], [5.839, 5.982, 20.09], [8.421, 0.911, 18.258], [0.639, 0.796, 23.555], [8.551, 9.549, 22.452], [5.702, 5.732, 14.498], [3.059, 4.285, 18.463], [9.663, 0.798, 22.168], [1.977, 1.151, 16.215], [7.133, 7.797, 21.967], [3.112, 7.862, 18.498], [1.934, 9.549, 23.926], [3.03, 9.59, 20.349], [7.185, 6.052, 23.927], [8.307, 4.33, 18.29], [5.84, 9.573, 20.003], [6.917, 4.27, 19.802], [3.322, 0.261, 14.783], [1.33, 9.755, 16.357], [1.603, 7.848, 19.842], [1.624, 4.322, 19.84], [3.3, 6.053, 22.453], [5.886, 0.799, 23.555], [4.742, 9.55, 23.979], [7.181, 2.549, 23.924], [4.283, 2.54, 18.677], [4.429, 9.534, 18.599], [9.994, 6.047, 23.977], [1.883, 4.3, 21.97], [8.337, 6.034, 20.302], [8.55, 2.547, 22.454], [8.551, 6.048, 22.452], [4.74, 2.553, 23.981], [8.27, 9.579, 20.364], [3.042, 2.498, 20.313], [0.516, 2.466, 19.996], [9.661, 4.295, 22.169], [5.57, 0.85, 18.163], [3.3, 2.552, 22.452], [7.133, 0.799, 21.968], [0.563, 9.621, 19.55], [5.886, 4.301, 23.556], [9.576, 2.648, 18.572], [7.131, 4.301, 21.97], [0.482, 6.113, 20.141], [1.883, 0.802, 21.968], [9.662, 7.798, 22.165], [7.099, 7.849, 19.825], [7.878, 6.857, 15.608], [8.338, 2.57, 20.29], [7.072, 0.763, 19.794], [5.817, 2.528, 20.038], [4.412, 7.802, 22.166], [9.993, 9.547, 23.979], [1.679, 0.752, 19.886], [2.999, 6.059, 20.315], [4.348, 6.011, 18.715], [5.7, 7.704, 18.289], [4.566, 8.327, 14.07], [5.802, 7.501, 15.965], [1.458, 1.138, 10.101], [5.504, 4.245, 18.147], [10.405, 6.96, 14.906], [9.012, 9.229, 15.604], [6.307, 2.703, 15.374], [5.347, 0.231, 13.421], [8.497, 7.782, 18.355], [8.241, 4.361, 14.376], [9.804, 9.638, 17.619], [0.29, 4.365, 18.268], [2.243, 7.802, 16.469], [4.168, 6.22, 13.237], [4.834, 4.192, 15.803], [2.219, 3.181, 11.995], [1.457, 2.383, 14.593], [5.389, 0.929, 15.875]]}, "structure_after_r2SCAN": {"cell_angstrom": [10.5, 10.5, 29.0], "elements": "Si Si O O O O Si Si O Si Si Si O O Si O O O O O Si Si Si O Si Si O O Si Si O Si O O O O O Si Si O O O O O O O O O O O Si O Si O O O Si O O O Si O O O O O O O O Si Si O O O O O O O O Hf Hf O Hf Hf O O Hf O O Hf Hf O O O Hf O O O O O O O Hf O O Hf Hf Hf Hf O O Hf Hf O O O Hf Hf O O O O O O Hf O O Hf Hf O O O O Hf O O Hf O O O Hf O Hf O O Sm Rb O O O O O O Rb Sm O Sm Sm Sm O O Sm", "tags": "010100010111011111010101011000001110111100011011101101011010000110011010122222112222222112211212121211111112222112212221112122121212211111221111111111111111111111", "positions_angstrom": [[0.085, 1.847, 6.091], [1.045, 8.083, 9.068], [5.733, 1.923, 8.753], [1.47, 5.086, 10.381], [9.48, 2.924, 5.46], [9.494, 8.159, 6.031], [8.336, 3.964, 6.086], [1.494, 8.848, 12.03], [6.788, 7.422, 5.801], [2.9, 4.308, 10.806], [6.856, 1.07, 9.539], [4.067, 9.882, 13.702], [6.843, 3.628, 5.512], [3.983, 5.383, 11.133], [6.062, 8.696, 10.016], [3.146, 0.867, 18.315], [4.532, 6.372, 16.73], [0.127, 9.667, 12.416], [8.656, 5.58, 5.982], [2.743, 6.872, 14.458], [0.212, 9.227, 6.382], [10.448, 5.298, 9.942], [4.4, 2.756, 8.358], [10.089, 3.738, 9.553], [8.275, 7.118, 6.463], [8.47, 7.193, 9.751], [1.272, 7.295, 12.407], [4.267, 8.167, 5.019], [3.259, 9.254, 5.77], [3.869, 7.798, 8.138], [1.657, 8.867, 5.658], [5.261, 3.991, 5.773], [6.562, 1.269, 11.111], [8.965, 5.772, 10.47], [3.699, 4.353, 14.004], [4.216, 2.88, 5.148], [5.74, 9.273, 11.476], [6.48, 0.044, 12.172], [1.313, 6.521, 13.874], [3.449, 3.276, 9.579], [1.594, 2.156, 5.542], [10.28, 0.24, 5.895], [2.362, 7.375, 8.566], [4.67, 8.176, 9.445], [2.865, 9.56, 12.539], [8.092, 7.309, 8.083], [8.386, 1.587, 9.228], [1.468, 8.901, 10.39], [0.541, 1.818, 17.252], [3.715, 9.208, 7.34], [9.19, 7.699, 14.954], [6.921, 7.357, 10.226], [5.203, 6.975, 5.698], [8.884, 7.81, 13.286], [8.313, 3.641, 7.667], [8.019, 10.148, 12.476], [9.135, 8.98, 12.227], [0.012, 2.103, 7.692], [9.125, 8.456, 10.638], [4.516, 6.73, 7.138], [3.172, 1.799, 5.819], [5.078, 5.465, 5.073], [3.427, 1.845, 7.43], [1.111, 4.932, 13.623], [0.014, 6.79, 9.086], [3.462, 0.288, 5.262], [4.916, 3.97, 7.385], [4.08, 2.391, 16.574], [6.725, 9.964, 9.185], [9.313, 2.744, 8.56], [2.277, 3.703, 13.654], [0.502, 9.185, 8.0], [4.732, 9.361, 16.69], [4.756, 4.405, 22.235], [2.279, 2.65, 23.992], [5.088, 6.154, 24.046], [10.338, 2.647, 24.047], [2.279, 6.152, 23.993], [0.869, 7.545, 18.003], [9.915, 6.162, 18.723], [3.645, 9.651, 22.519], [7.528, 9.653, 23.991], [6.233, 7.9, 23.621], [0.982, 4.397, 23.622], [4.756, 0.902, 22.235], [2.228, 7.902, 22.034], [0.981, 7.898, 23.621], [6.156, 6.083, 20.137], [8.681, 1.053, 18.323], [0.984, 0.898, 23.622], [8.896, 9.65, 22.519], [6.037, 5.941, 14.456], [3.36, 4.385, 18.498], [10.008, 0.899, 22.234], [2.207, 1.3, 16.296], [7.478, 7.898, 22.034], [3.409, 7.93, 18.586], [2.279, 9.65, 23.992], [3.379, 9.708, 20.396], [7.53, 6.153, 23.994], [8.61, 4.426, 18.332], [6.154, 9.679, 20.114], [7.238, 4.366, 19.873], [3.461, 0.317, 14.82], [1.47, 9.944, 16.417], [1.898, 7.936, 19.908], [1.954, 4.429, 19.91], [3.644, 6.154, 22.52], [6.231, 0.901, 23.622], [5.087, 9.651, 24.046], [7.526, 2.65, 23.991], [4.592, 2.649, 18.721], [4.727, 9.608, 18.717], [10.339, 6.148, 24.044], [2.228, 4.401, 22.036], [8.663, 6.131, 20.362], [8.895, 2.648, 22.52], [8.895, 6.149, 22.519], [5.085, 2.654, 24.047], [8.609, 9.67, 20.381], [3.383, 2.598, 20.368], [0.856, 2.532, 19.994], [10.006, 4.397, 22.235], [5.825, 0.903, 18.245], [3.645, 2.653, 22.519], [7.478, 0.9, 22.035], [0.896, 9.739, 19.616], [6.23, 4.402, 23.623], [9.875, 2.77, 18.64], [7.476, 4.402, 22.036], [0.8, 6.217, 20.218], [2.228, 0.903, 22.034], [10.006, 7.9, 22.232], [7.406, 7.951, 19.911], [8.347, 6.566, 15.659], [8.658, 2.686, 20.364], [7.37, 0.866, 19.881], [6.129, 2.623, 20.082], [4.757, 7.903, 22.233], [10.338, 9.648, 24.046], [2.016, 0.843, 19.998], [3.322, 6.138, 20.373], [4.663, 6.108, 18.772], [5.981, 7.861, 18.394], [4.819, 8.524, 14.076], [6.257, 7.625, 16.03], [1.345, 1.274, 10.442], [5.819, 4.335, 18.213], [10.785, 7.211, 14.91], [8.911, 9.118, 15.646], [6.698, 2.738, 15.389], [5.417, 0.393, 13.325], [8.713, 7.818, 18.363], [9.135, 3.896, 15.179], [10.0, 9.696, 17.694], [0.599, 4.491, 18.352], [2.638, 8.037, 16.456], [4.536, 6.405, 13.097], [5.212, 4.305, 15.783], [2.394, 3.296, 12.01], [1.752, 2.536, 14.607], [5.679, 0.955, 15.905]]}, "notes_on_the_results": {"known_limit": "Where our DFT code holds a lanthanide's 4f shell in the core, it uses pslibrary's PAW files with an added f projector. That projector was set by agreement with VASP, so a repeat in VASP isn't wholly independent. "}, "run_times": ["melt and quench of 2 cells with the learned potential PET-MAD, 64 runs (162 atoms): 2,104 to 6,999 s each on 4 vCPUs (AMD EPYC, Intel Xeon).", "r²SCAN relaxation in our DFT code, 127 runs (162 atoms): 196 to 1,359 s each on 16 vCPUs (AMD EPYC, Intel Xeon).", "HSE06 single point in our DFT code, 4 runs (162 atoms): 490 to 1,117 s each on 16 vCPUs (AMD EPYC, Intel Xeon)."]}